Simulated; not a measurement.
{"formula": "YSc5Ni4", "space_group": "P4/mmm", "property": "electric field gradients and quadrupole couplings", "method": {"name": "r²SCAN", "program": "our DFT code", "known_error": "In our tests on 74 crystals, 83 quadrupole couplings of various elements lay typically 10% from the measured ones, and within 25% four times in five, though small ones can be far off."}, "notes": ["The gradients are for atoms at rest. Vzz is the tensor's principal value of largest size. A coupling is the size of eQVzz/h, for the isotope's tabulated quadrupole moment Q (Stone, IAEA, INDC(NDS)-0833, 2021). A site's number counts its element's sites in the structure's order."], "caution": "Some of these results are doubtful; see the notes after them.", "values": {"sites": {"Y": {"Vzz_1e21_V_per_m2": -10.8, "asymmetry": 0.0}, "Sc1": {"Vzz_1e21_V_per_m2": 0.37, "asymmetry": 0.0, "Vzz_axis": "along c", "isotope": "45Sc", "quadrupole_coupling_size_MHz": 1.94, "highest_NQR_line_MHz": 0.417}, "Sc2": {"Vzz_1e21_V_per_m2": -1.21, "asymmetry": 0.0, "Vzz_axis": "along c", "isotope": "45Sc", "quadrupole_coupling_size_MHz": 6.45, "highest_NQR_line_MHz": 1.38}, "Sc3": {"Vzz_1e21_V_per_m2": 0.34, "asymmetry": 0.0, "Vzz_axis": "along c", "isotope": "45Sc", "quadrupole_coupling_size_MHz": 1.79, "highest_NQR_line_MHz": 0.383}, "Ni1": {"Vzz_1e21_V_per_m2": 0.83, "asymmetry": 0.0, "isotope": "61Ni", "quadrupole_coupling_size_MHz": 3.27, "highest_NQR_line_MHz": 1.63}, "Ni2": {"Vzz_1e21_V_per_m2": -0.09, "asymmetry": 0.0, "isotope": "61Ni", "quadrupole_coupling_size_MHz": 0.346, "highest_NQR_line_MHz": 0.173}}}, "structure": {"cell": {"a": 3.176, "c": 17.992}, "sites": [["Y", "1a", 0, 0, 0], ["Sc", "1d", 0.5, 0.5, 0.5], ["Sc", "2h", 0.5, 0.5, 0.1553], ["Sc", "2h", 0.5, 0.5, 0.3268], ["Ni", "2g", 0, 0, 0.2392], ["Ni", "2g", 0, 0, 0.4136]], "relaxed_in": "r²SCAN", "starting_structure": "a calculated one from the Alexandria database"}, "ground_state": {"method": "r²SCAN", "program": "our DFT code", "energy_above_hull_meV_per_atom": 40, "magnetic_order": "none"}, "notes_on_the_results": {"notes": ["The gradient at Ni1 and Ni2 is less sure than the known error says. In our repeats of gradients over 0.3 × 10²¹ V/m² that passed our other checks, our DFT code's and VASP's sizes differed by over a quarter at 17 of 48 sites of Ni and 12 of 44 of Ir, against 4% of all others.", "At Y, Ni1 and Ni2, a coarser mesh of k-points may change the gradient by up to a quarter, or by 0.04 × 10²¹ V/m² where it is small."]}, "run_times": {"this_property": ["Our DFT code, r²SCAN single point with electric field gradients (10 atoms, 2,166 k-points): 22 s on 16 vCPUs (AMD EPYC).", "Our DFT code, r²SCAN single point with electric field gradients (10 atoms, 1,024 k-points): 39 s on 4 vCPUs (AMD EPYC).", "Together these used 8.5 vCPU-minutes."]}}